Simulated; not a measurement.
{"formula": "Rb2Re3Se6", "space_group": "C2/c", "property": "effective masses", "method": {"name": "r²SCAN+rVV10 without spin–orbit coupling or phonons, as the bare bands' conductivity masses, averaged over each edge's carriers at 300 K", "program": "The DFT code and BoltzTraP2 26.3.1", "known_error": "In our tests against HSE06 with spin–orbit coupling, r²SCAN's mean masses were 8% off for the electrons of 12 semiconductors and 13% off for the holes of nine, which were mostly too light."}, "notes": ["A carrier's mass is the harmonic mean over directions.", "The distance to the next band is the least at one k-point, among the states within 0.1 eV of the edge.", "Spin–orbit coupling on its heavy atoms can change the masses markedly.", "Coordinates of k are in the reciprocal axes of the conventional cell.", "The remaining notes are on the crystal's structure and ground state.", "The gap in r²SCAN+rVV10 is typically 20 to 30% too narrow, by our tests."], "structure": {"cell": {"a": 17.619, "b": 10.094, "c": 12.435, "beta": 91.3}, "sites": [["Rb", "4e", 0, 0.1258, 0.25], ["Rb", "4e", 0, 0.7241, 0.25], ["Rb", "8f", 0.1096, 0.2456, 0.0187], ["Re", "8f", 0.1604, 0.3433, 0.4765], ["Re", "8f", 0.2096, 0.1737, 0.6228], ["Re", "8f", 0.2114, 0.111, 0.4163], ["Se", "8f", 0.0339, 0.4634, 0.4207], ["Se", "8f", 0.0866, 0.1299, 0.5168], ["Se", "8f", 0.1502, 0.0774, 0.7978], ["Se", "8f", 0.163, 0.4035, 0.6727], ["Se", "8f", 0.1672, 0.2826, 0.2799], ["Se", "8f", 0.24, 0.4539, 0.9376]], "relaxed_in": "r²SCAN+rVV10", "starting_structure": "a calculated one from the Materials Project"}, "values": {"electron_mass_mₑ": 1.9, "electron_masses_by_direction_mₑ": {"at 6° from c": 0.92, "at 6° from the normal to the bc plane": 2.8, "along b": 8.6}, "electron_density_of_states_mass_mₑ": 2.1, "effective_density_of_conduction_states_at_300_K_per_cm3": 7.6e+19, "conduction_bottom_at": "zone-boundary point k = (1, 0, 0)", "distance_to_the_next_conduction_band_eV": 0.18, "hole_mass_mₑ": 1.5, "hole_masses_by_direction_mₑ": {"along b": 0.61, "normal to the ab plane": 2.9, "along a": 14}, "hole_density_of_states_mass_mₑ": 2.1, "effective_density_of_valence_states_at_300_K_per_cm3": 7.7e+19, "valence_top_at": "zone-boundary point k = (1, 0, 0)", "distance_to_the_next_valence_band_eV": 0.0}, "ground_state": {"method": "r²SCAN+rVV10", "program": "dft", "energy_above_hull_meV_per_atom": 0, "magnetic_order": "none"}, "run_times": {"this_property": ["r²SCAN+rVV10 single point with band energies, 6 runs (44 atoms, 16 k-points): from 21 s (bands at 12 k-points) to 4.3 min (bands at 320 k-points) on 16 vCPUs (AMD EPYC), summing to 14 min.", "BoltzTraP2, band interpolation and Boltzmann transport (44 atoms, 10 bands, 391 irreducible k-points): 9 s on 4 vCPUs (AMD EPYC).", "Together these used 3.7 vCPU-hours."]}}